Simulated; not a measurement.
{"formula": "MgCu2Ag", "space_group": "Pmmn", "property": "relaxed structure and formation energy", "method": {"name": "r²SCAN", "program": "dft", "known_error": "On alloys and other crystals with few anions or none in our tests, it missed measured formation enthalpies by 0.05 eV per atom and volumes by 1.5% on average. Its competing phases and elements may have used any of our builds. Put on one zero, their energies agreed within 0.13 meV per atom in nine of ten, but about one magnetic run in fifty ended in another state."}, "notes": ["A learned potential took the relaxation's first steps, and DFT finished it. No distortion of lower symmetry was looked for, except any that an order of spins or orbitals brings, so the crystal may be unstable against one.", "The hull is built from a list of measured and predicted phases of these elements, in the same method. Most of those were relaxed by a learned potential and then loosely by DFT, which in a few left the potential's cell as it was.", "In our tests the cohesive energies of 22 transition metals missed by 0.4 eV per atom on average, and a compound carries its elements' errors in proportion.", "The states at the Fermi level are averaged over about 0.1 eV.", "The formation energy is relative to hcp Mg, fcc Cu and fcc Ag.", "Our list of phases has no other structure of this formula, so none was compared."], "structure": {"origin_choice": 2, "cell": {"a": 4.442, "b": 5.485, "c": 4.755}, "sites": [["Mg", "2a", 0.25, 0.25, 0.1676], ["Cu", "4e", 0.25, 0.5002, 0.6566], ["Ag", "2b", 0.25, 0.75, 0.1777]], "relaxed_in": "r²SCAN", "before_relaxation": {"source": "a calculated one from the Open Quantum Materials Database", "space_group": "Pmmn", "origin_choice": 2, "cell": {"a": 4.489, "b": 5.539, "c": 4.786}, "sites": [["Mg", "2a", 0.25, 0.25, 0.1691], ["Cu", "4e", 0.25, 0.5005, 0.6588], ["Ag", "2b", 0.25, 0.75, 0.1775]]}}, "values": {"formation_energy_eV_per_atom": -0.019, "energy_above_hull_meV_per_atom": 87, "cohesive_energy_eV_per_atom": 3.11, "band_gap_eV": 0.0, "states_at_fermi_level_per_eV_per_atom": 0.27, "unenhanced_sommerfeld_coefficient_mJ_per_K2_per_mol_of_atoms": 0.63, "density_g_per_cm3": 7.43, "volume_Å3_per_atom": 14.48, "magnetic_order": "none", "dimensions_of_bonding": 3, "is_polar": false, "nearest_neighbours_Å": {"Cu–Ag": 2.66, "Mg–Cu": 2.7}, "neighbours": {"Mg": "8 Cu (2 at 2.70, 4 at 2.74 and 2 at 2.79 Å) and 4 Ag (2 at 2.74 and 2 at 2.76 Å) [anticuboctahedron]", "Cu": "4 Ag (1 at 2.66, 2 at 2.73 and 1 at 2.83 Å), 4 Cu (2 at 2.67 and 2 at 2.74 Å) and 4 Mg (1 at 2.70, 2 at 2.74 and 1 at 2.79 Å) [anticuboctahedron]", "Ag": "8 Cu (2 at 2.66, 4 at 2.73 and 2 at 2.83 Å) and 4 Mg (2 at 2.74 and 2 at 2.76 Å) [anticuboctahedron]"}, "shortest_distances_of_other_pairs_Å": {"Mg–Mg": 3.87, "Ag–Ag": 3.91}, "lowest_mixture_of_other_formulas": [{"formula": "MgAg", "space_group": "Pm-3m", "share_of_atoms": 0.5, "formation_energy_eV_per_atom": -0.211, "structure_is_from": "the Materials Project"}, {"formula": "Cu", "share_of_atoms": 0.5}], "energy_above_that_mixture_meV_per_atom": 87}, "notes_on_the_results": {"notes": ["No lower state came from starting with parallel spins."]}, "run_times": {"relaxation_and_ground_state": ["The learned potential PET-MAD, first guess at the structure, which DFT may not use (8 atoms): 13 s on 4 vCPUs (AMD EPYC).", "r²SCAN single point, 5 runs (8 atoms): from 13 s (256 k-points, light settings) to 37 s (256 k-points, spin-polarised, light settings) on 4 vCPUs (Intel Xeon), summing to 2.1 min.", "r²SCAN relaxation, 2 runs (8 atoms): 17 s (336 k-points, 5 steps) and 21 s (784 k-points, 4 steps) on 16 vCPUs (Intel Xeon).", "r²SCAN single point with band energies (8 atoms, 360 k-points, bands at 320 k-points): 10 s on 16 vCPUs (Intel Xeon).", "Together these used 22 vCPU-minutes."]}}